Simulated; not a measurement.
{"material": "amorphous Si₆₀H₃₀C₁₀ at 1.992 g/cm³", "nominal_atomic_percent": {"C": 10.0, "H": 30.0, "Si": 60.0}, "how_its_cells_were_made": "Learned potentials (NEPs) cooled 6 melts of about 127 atoms (starting temperature 2600 to 2900 K) at 5.8 to 25 K/ps, at the stated density. Of several coolings of each, the amorphous one of lowest energy was annealed by the learned potential PET-MAD. The amorphous ones were 6 from NEP89. VASP, in r²SCAN+rVV10 without spin, then relaxed each glass's atoms at 0 K. Springs hindered gas molecules from forming while it was hot. The density is an input. So fast a quench leaves far more dangling bonds than a real film has, and the composition may really crystallise or unmix.", "caution": "Some of these results are doubtful; see the notes after them.", "remarks": ["Some of these results are doubtful; see the notes after them."], "cell": "Number 6 of 6. One cell's values scatter about the glass's.", "atoms_in_the_cell": {"C": 13, "H": 38, "Si": 76}, "structure": {"method": "A learned potential's quench, last relaxed in r²SCAN+rVV10 by our DFT code.", "cubic_cell_side_angstrom": 12.475, "positions_angstrom": {"C": [[2.39, 3.83, 5.87], [10.81, 10.71, 4.61], [6.35, 5.44, 5.57], [12.09, 4.45, 7.19], [6.0, 1.61, 5.06], [1.68, 6.98, 4.54], [3.77, 3.46, 5.32], [9.07, 4.99, 4.13], [9.11, 0.85, 5.13], [11.42, 2.78, 3.94], [10.84, 7.3, 5.45], [7.06, 6.29, 6.34], [6.26, 2.47, 6.21]], "H": [[8.4, 8.47, 4.12], [11.84, 2.04, 4.62], [1.32, 7.89, 5.01], [2.68, 6.76, 4.9], [9.99, 7.96, 5.62], [10.08, 5.05, 3.71], [1.58, 3.45, 5.24], [11.06, 7.55, 8.17], [9.08, 0.61, 4.07], [12.29, 9.62, 6.83], [11.72, 3.77, 6.42], [1.0, 6.16, 4.79], [8.7, 1.85, 5.3], [9.14, 4.58, 5.14], [11.99, 3.71, 4.06], [0.09, 1.27, 6.01], [10.64, 6.32, 5.86], [0.21, 5.23, 6.73], [0.23, 3.89, 7.9], [8.53, 0.12, 5.69], [9.72, 10.79, 4.59], [8.69, 6.0, 4.2], [11.23, 11.5, 3.98], [2.26, 4.91, 5.97], [11.72, 7.72, 5.94], [10.14, 0.83, 5.47], [11.25, 4.91, 7.7], [2.25, 3.41, 6.87], [6.54, 5.46, 4.5], [6.45, 0.61, 5.09], [11.03, 7.22, 4.38], [1.56, 6.72, 7.28], [10.39, 2.97, 4.23], [9.46, 3.6, 6.83], [1.69, 7.11, 3.46], [7.77, 6.98, 5.87], [8.92, 3.26, 2.01], [11.08, 9.75, 4.17]], "Si": [[5.59, 11.83, 10.18], [9.95, 8.26, 8.88], [7.71, 8.69, 2.8], [7.49, 3.31, 11.16], [11.43, 10.76, 6.39], [4.25, 1.41, 10.68], [5.16, 4.74, 8.51], [12.4, 0.33, 7.15], [12.06, 7.37, 11.89], [6.22, 2.54, 3.39], [0.26, 5.8, 10.26], [2.69, 0.31, 3.99], [9.4, 10.23, 7.63], [6.26, 1.33, 1.35], [6.67, 6.49, 8.15], [6.76, 5.45, 1.7], [8.76, 9.95, 11.95], [6.13, 12.21, 7.95], [5.87, 2.76, 9.55], [12.05, 1.79, 10.75], [11.63, 11.03, 10.36], [1.55, 11.01, 5.02], [11.68, 12.37, 12.24], [9.15, 4.42, 10.0], [7.92, 11.92, 10.93], [6.01, 8.74, 8.09], [1.07, 11.68, 1.08], [8.01, 3.96, 2.97], [5.84, 4.49, 12.31], [5.29, 9.84, 5.31], [11.24, 4.04, 11.03], [2.87, 2.96, 1.72], [1.43, 1.21, 2.19], [5.4, 8.38, 11.62], [4.56, 11.33, 3.51], [1.92, 1.99, 10.11], [11.61, 2.18, 2.17], [10.92, 6.56, 1.36], [10.74, 9.03, 10.94], [7.68, 7.93, 11.64], [3.42, 5.72, 9.63], [2.59, 9.34, 8.61], [4.21, 3.84, 3.49], [2.0, 4.27, 10.71], [4.61, 2.51, 0.26], [2.35, 10.5, 12.01], [5.35, 8.24, 3.53], [1.47, 11.01, 9.82], [7.11, 10.34, 6.87], [11.74, 4.3, 0.86], [7.06, 1.86, 7.76], [8.41, 6.68, 9.7], [9.2, 2.91, 8.13], [2.96, 6.51, 0.96], [1.76, 7.08, 8.71], [1.66, 4.57, 0.57], [10.86, 1.3, 8.71], [9.65, 11.88, 9.28], [1.94, 0.4, 8.42], [8.13, 1.36, 12.38], [3.26, 10.3, 6.49], [4.43, 6.29, 11.63], [6.04, 11.54, 1.65], [8.34, 10.76, 1.67], [11.97, 8.73, 1.76], [3.91, 0.05, 7.16], [1.51, 8.37, 0.42], [4.69, 6.09, 2.72], [3.59, 9.46, 2.52], [1.24, 9.94, 2.83], [5.28, 4.07, 6.27], [4.07, 1.57, 5.36], [4.51, 10.12, 0.46], [9.95, 0.52, 1.2], [8.44, 7.05, 1.23], [4.71, 9.61, 9.74]]}}, "density": {"method": "It's an input.", "g_per_cm3": 1.99}, "pressure": {"method": "The static pressure at that density, in r²SCAN+rVV10 by our DFT code.", "known_error": "It was within 1.5 GPa of VASP's in 19 films. It depends on the quench, and isn't a prediction of a deposited film's stress.", "gpa": -0.5}, "thermal_conductivity": {"method": "Calculated by the harmonic theory of Allen and Feldman, in r²SCAN+rVV10 without spin, by our plane-wave PAW DFT code. That relaxed the cell's atoms again at its volume, to 0.003 eV/Å, and found its force constants by perturbation theory, at 500 eV and the k-point (¼, ¼, ¼). They were interpolated to 4×4×4 wavevectors. The long-ranged forces of the Born charges are left out in this cell, where the filled and empty levels at that k-point, which may be a defect's, lie within 0.5 eV, and the levels there are smeared by 0.05 eV. A mode's diffusivity sums its couplings to the others by the heat flux, and we gave that sum's delta function a Gaussian's standard deviation of 1 meV, which is four spacings of the lower half of the modes. The modes have Bose–Einstein statistics, and the structure is frozen at every temperature. Anharmonicity, the long free paths of sound waves, any electrons' heat and a film's interfaces are left out.", "known_error": "It failed its check, and can read far too low. For 17 films of silicon nitride, silicon and carbon at room temperature, it gave a median 0.7 of the measured value, and 0.4 to 1.0 for eight in ten. It told them apart no better than one constant does. Hydrogenated silicon came out at a third of the measured value, and a bulk diamond-like carbon at under a tenth. Three carbon films read 0.8 to 1.5 at room temperature, and 0.4 to 0.9 at 100 K.", "cautions": ["Some of these results are doubtful; see the notes after them."], "at_300_k_w_per_m_k": 0.582, "along_x_y_and_z_at_300_k_w_per_m_k": [0.587, 0.645, 0.513], "by_temperature_w_per_m_k": {"100 K": 0.367, "150 K": 0.471, "200 K": 0.528, "250 K": 0.561, "300 K": 0.582, "400 K": 0.604, "500 K": 0.615, "600 K": 0.622}, "notes_on_the_results": {"cautions": ["In this cell, halving or doubling the Gaussian changes the value at 100 K by 10%."]}}, "notes_on_the_results": {"caution": ["Some or all of this glass's cells have partly unmixed, into domains about as wide as a cell. So the values can depend on the cell's size, and needn't be a uniform glass's."], "remarks": ["The cells together hold free molecules, which a real film might lose: 1 C2H6, 1 C3H8, 12 CH4."]}, "run_times": ["r²SCAN+rVV10 relaxation, perturbation theory and Allen–Feldman sums in our DFT code (127 atoms): 1,713 s on 16 vCPUs (AMD EPYC)."]}